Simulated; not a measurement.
{"material": "amorphous Al₇₄B₂₆ oxide", "family": "silicate glasses and oxynitrides", "design": {"base": "Al", "second": "B", "second_percent": 26, "third": null, "third_percent": 0, "fourth": null, "fourth_percent": 0, "nitrogen": 0}, "nominal_atomic_percent": {"Al": 29.6, "B": 10.4, "O": 60.0}, "method": "One cell of this glass, which learned potentials quenched from the melt and DFT then relaxed. One cell's values scatter about the glass's. Springs kept the hot anions from pairing. So fast a quench leaves more disorder than a real glass has, and the composition may really crystallise or unmix. VASP then calculated the cells in r²SCAN+rVV10 at one k-point, without spin. A cell counts as relaxed if no force is over 0.15 eV/Å. A learned potential proposes how the ions follow a strain or a field, and directions in which it slides are pinned. That can leave one cell's modulus a fifth too high. The moduli are Voigt's averages, an upper bound. Neighbours are counted within 1.32 times the cation's usual distance to its three nearest anions, and their means are over the cations. The mean bond length averages each kind of bond's median. The formation energy is from the elements' crystals and molecules, whose runs had their own cutoff and k-meshes, with no correction. The electrons' responses are plain r²SCAN's. The spectrum is of independent electrons on a finer mesh, with the empty bands raised by HSE06's shift. Tauc's line is fitted where α is 30,000 to 200,000 per cm, and no gap is given where it ends well below the cells' lowest transitions. The index is at 633 nm, from ε∞ in a finite field, with that spectrum's dispersion.", "check_against_measurements": {"summary": "Against measurements on dense films and bulk glasses of oxides and oxynitrides, this method's mean error, and its root-mean-square error in a change, were: density 1% low and 5% (45 cases); Young's modulus 18% low and 21% (29 cases); index 1% high and 3% (34 cases); dielectric constant κ 3% low and 37% (76 cases); Tauc gap 13% low and 23% (31 cases, and 1 with no value). Over amorphous materials of all sorts, they were 1% high and 2% for 50 bond lengths, and 1% high and 13% for 53 coordination numbers. No formation energy or thermal conductivity was compared.", "properties": {"density": {"bar": "met", "least_change_taken_as_resolved": "12%"}, "Young's modulus": {"bar": "missed, with an error in a change of 21% (23% among films), against a bar of 11% and 64% for predicting no change", "least_change_taken_as_resolved": "26%"}, "refractive index": {"bar": "missed, with an error in a change of 4.1% among films, against a bar of 3.5% and 19% for predicting no change", "least_change_taken_as_resolved": "7%"}, "dielectric constant κ": {"bar": "missed, with an error in a change of 37% (45% among films), against a bar of 15% and 90% for predicting no change", "least_change_taken_as_resolved": "57%"}, "Tauc gap": {"bar": "missed, with an error in a change of 23%, against a bar of 9% and 39% for predicting no change", "least_change_taken_as_resolved": "26%"}, "mean bond length": {"bar": "missed, with an error in a change of 2.7% among films, against a bar of 2% and 22% for predicting no change", "least_change_taken_as_resolved": "4%"}, "mean coordination number": {"bar": "missed, with an error in a change of 13% (15% among films), against a bar of 10% and 69% for predicting no change", "least_change_taken_as_resolved": "17%"}}}, "atoms_in_the_cell": {"Al": 30, "B": 10, "O": 60}, "density_g_per_cm3": 2.848, "youngs_modulus_gpa": 128.98, "mean_coordination": 4.2, "mean_bond_length_angstrom": 1.722, "formation_energy_ev_per_atom": -3.038, "bulk_modulus_gpa": 90.357, "shear_modulus_gpa": 51.098, "failures": [], "structure_from_the_learned_potential": {"cubic_cell_side_angstrom": 10.322, "positions_angstrom": {"Al": [[6.122, 5.86, 5.607], [7.925, 4.737, 3.198], [9.209, 8.394, 6.916], [6.613, 9.125, 8.122], [9.015, 5.332, 6.423], [2.662, 6.027, 10.003], [3.77, 3.766, 3.114], [7.693, 9.683, 3.178], [6.862, 7.197, 2.669], [1.461, 2.303, 2.809], [0.769, 6.815, 4.899], [3.632, 8.754, 9.131], [10.039, 5.526, 9.702], [3.583, 6.142, 5.285], [2.716, 2.308, 5.771], [6.409, 2.31, 1.794], [0.615, 8.487, 9.877], [7.407, 4.803, 0.309], [2.568, 6.718, 2.57], [1.236, 9.703, 7.41], [4.162, 4.139, 7.689], [9.332, 2.785, 1.26], [0.191, 0.071, 2.273], [9.947, 7.424, 2.018], [0.32, 0.474, 4.889], [5.772, 1.739, 7.09], [5.273, 6.508, 9.353], [5.867, 10.08, 0.762], [3.92, 10.296, 6.439], [1.105, 3.694, 7.99]], "B": [[7.727, 6.299, 8.137], [5.251, 2.771, 9.902], [3.082, 2.51, 0.495], [8.036, 0.811, 9.651], [8.039, 0.821, 7.205], [0.165, 4.822, 3.274], [5.317, 8.533, 4.762], [9.645, 3.282, 5.553], [1.44, 1.253, 9.525], [4.524, 8.033, 1.271]], "O": [[3.502, 5.498, 3.62], [10.096, 2.114, 5.172], [9.062, 5.758, 8.234], [1.943, 0.768, 6.179], [7.954, 9.793, 6.895], [4.285, 9.301, 0.359], [7.945, 3.165, 2.354], [0.844, 2.316, 8.952], [2.252, 7.753, 9.633], [5.216, 8.038, 8.532], [6.509, 8.585, 4.062], [0.309, 1.604, 1.467], [1.071, 10.299, 9.157], [4.677, 4.922, 6.118], [2.016, 5.734, 1.268], [4.52, 9.549, 5.011], [2.601, 3.518, 7.085], [2.988, 9.361, 7.615], [1.285, 5.082, 9.059], [1.015, 7.47, 3.25], [0.283, 9.049, 1.233], [9.993, 6.998, 0.256], [2.577, 2.915, 4.168], [0.838, 5.108, 4.395], [8.379, 8.134, 2.516], [5.965, 8.259, 1.496], [8.268, 1.55, 0.408], [7.152, 9.994, 9.697], [1.389, 0.619, 3.473], [7.393, 1.763, 6.486], [2.209, 6.955, 5.823], [2.533, 1.356, 0.021], [0.255, 3.63, 2.625], [9.102, 4.245, 0.161], [5.39, 2.946, 8.326], [7.16, 5.703, 1.741], [9.274, 0.026, 3.593], [9.484, 5.675, 2.8], [3.954, 5.54, 8.705], [5.037, 7.264, 5.352], [6.241, 3.56, 0.246], [9.557, 6.929, 5.828], [8.572, 1.154, 8.43], [0.091, 9.462, 6.001], [3.726, 7.988, 2.406], [0.111, 8.394, 8.173], [6.664, 0.472, 2.242], [8.703, 4.154, 4.984], [7.742, 7.702, 7.882], [5.438, 0.069, 7.564], [5.338, 3.163, 2.898], [4.342, 1.745, 6.09], [3.887, 3.292, 10.049], [6.911, 5.895, 9.282], [7.268, 5.605, 6.871], [4.368, 6.785, 0.464], [6.904, 5.902, 4.082], [2.808, 2.909, 1.772], [5.403, 1.502, 0.299], [10.129, 3.915, 6.75]]}}, "structure_relaxed_by_dft": {"cubic_cell_side_angstrom": 10.306, "positions_angstrom": {"Al": [[6.099, 5.839, 5.606], [7.904, 4.726, 3.2], [9.192, 8.374, 6.9], [6.605, 9.117, 8.108], [8.991, 5.315, 6.416], [2.656, 6.014, 9.986], [3.772, 3.776, 3.104], [7.684, 9.668, 3.184], [6.847, 7.185, 2.672], [1.481, 2.296, 2.792], [0.759, 6.81, 4.901], [3.624, 8.74, 9.127], [10.026, 5.517, 9.689], [3.565, 6.136, 5.294], [2.711, 2.311, 5.753], [6.409, 2.3, 1.803], [0.605, 8.47, 9.863], [7.401, 4.796, 0.312], [2.557, 6.711, 2.569], [1.233, 9.668, 7.401], [4.149, 4.119, 7.693], [9.337, 2.78, 1.259], [0.206, 0.068, 2.265], [9.924, 7.404, 2.019], [0.337, 0.466, 4.88], [5.776, 1.744, 7.04], [5.264, 6.501, 9.339], [5.857, 10.066, 0.769], [3.899, 10.293, 6.428], [1.093, 3.686, 7.978]], "B": [[7.712, 6.286, 8.129], [5.263, 2.764, 9.878], [3.095, 2.503, 0.475], [8.024, 0.817, 9.64], [8.034, 0.837, 7.172], [0.166, 4.808, 3.273], [5.293, 8.525, 4.761], [9.622, 3.263, 5.546], [1.425, 1.249, 9.509], [4.509, 8.031, 1.281]], "O": [[3.495, 5.503, 3.62], [10.096, 2.098, 5.176], [9.051, 5.748, 8.223], [1.959, 0.758, 6.164], [7.967, 9.783, 6.893], [4.269, 9.3, 0.365], [7.945, 3.159, 2.349], [0.827, 2.32, 8.952], [2.243, 7.738, 9.621], [5.209, 8.036, 8.529], [6.497, 8.585, 4.072], [0.337, 1.596, 1.444], [1.044, 10.282, 9.141], [4.653, 4.904, 6.116], [2.014, 5.718, 1.269], [4.469, 9.523, 4.999], [2.59, 3.498, 7.083], [2.986, 9.36, 7.622], [1.286, 5.077, 9.043], [1.006, 7.455, 3.25], [0.287, 9.027, 1.232], [9.963, 6.986, 0.257], [2.579, 2.927, 4.153], [0.83, 5.102, 4.401], [8.365, 8.12, 2.522], [5.954, 8.255, 1.503], [8.276, 1.537, 0.423], [7.139, 9.982, 9.68], [1.405, 0.615, 3.463], [7.393, 1.761, 6.418], [2.191, 6.949, 5.838], [2.548, 1.352, 10.293], [0.263, 3.613, 2.623], [9.094, 4.236, 0.162], [5.4, 2.932, 8.3], [7.146, 5.696, 1.742], [9.272, 0.024, 3.586], [9.466, 5.662, 2.793], [3.946, 5.535, 8.689], [5.022, 7.246, 5.35], [6.249, 3.547, 0.244], [9.525, 6.915, 5.811], [8.52, 1.201, 8.411], [0.1, 9.439, 5.989], [3.704, 7.991, 2.413], [0.106, 8.365, 8.159], [6.656, 0.477, 2.25], [8.679, 4.136, 4.973], [7.721, 7.69, 7.858], [5.444, 0.072, 7.519], [5.348, 3.182, 2.9], [4.338, 1.756, 6.061], [3.891, 3.297, 10.009], [6.899, 5.89, 9.278], [7.246, 5.58, 6.866], [4.355, 6.779, 0.465], [6.889, 5.898, 4.084], [2.828, 2.9, 1.758], [5.394, 1.497, 0.308], [10.103, 3.905, 6.745]]}}, "run_times": ["melt and quench on the learned potential PET-MAD-S 1.6 (with VASP's single points, to correct its pressure), 6 runs (100 atoms): 2,738 to 7,703 s each on 4 vCPUs (AMD EPYC, Intel Xeon).", "r²SCAN+rVV10 relaxation in VASP, 6 runs (100 atoms): 159 to 470 s each on 16 vCPUs (AMD EPYC, Intel Xeon).", "r²SCAN response to a field in VASP, 4 runs (100 atoms): 273 to 833 s each on 16 vCPUs (AMD EPYC, Intel Xeon).", "r²SCAN+rVV10 force constants in VASP, 4 runs (100 atoms): 369 to 530 s each on 16 vCPUs (AMD EPYC, Intel Xeon).", "r²SCAN+rVV10 elastic constants in VASP, 6 runs (100 atoms): 475 to 776 s each on 16 vCPUs (AMD EPYC, Intel Xeon).", "HSE06 levels in VASP, 4 runs (100 atoms): 90 to 142 s each on 16 vCPUs (AMD EPYC, Intel Xeon).", "r²SCAN optical spectrum in VASP, 4 runs (100 atoms): 263 to 770 s each on 16 vCPUs (AMD EPYC, Intel Xeon)."]}